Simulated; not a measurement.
{"formula": "LiZnSb", "space_group": "P6_3mc", "property": "phonon spectrum", "method": {"name": "harmonic phonons by finite displacements in r²SCAN", "program": "The DFT code for the forces and phonopy 4.13 for the interpolation, with our own scripts for the force constants and sums", "known_error": "In our tests of r²SCAN on insulators without moments, the highest optical frequency at Γ, without any longitudinal shift, was typically 1.3% from the measured one (91 crystals) and the entropy at 298 K 1.2% (62), with nine in ten within about 6 and 4%, but one soft polar mode was 30% too low."}, "notes": ["The force constants are from frozen waves at 8 distinct wavevectors, on a superlattice that is at least 14 Å across.", "The LO–TO splitting is from Born charges and ε∞ found by perturbation theory with r²SCAN.", "The optical frequencies at Γ are without the shift of the longitudinal modes.", "The sums over the modes are given whether or not the crystal survives to each temperature, and leave out anharmonicity and thermal expansion.", "An instability between the calculated wavevectors could be missed, as could a weak one to a uniform strain.", "The Debye temperature is that of a Debye spectrum with the same mean frequency, and can lie far from the usual one, which rests on the sound waves.", "The dispersion's lines are in the reciprocal axes of the conventional cell, and run from Γ up to the wave that doubles the primitive cell. A point with * is interpolated, which is least sure for the lowest branches, and can make a real mode imaginary. At ζ = 0 the longitudinal modes have their shift for that direction.", "The values leave out spin–orbit coupling.", "The remaining notes are on the crystal's structure and ground state.", "With spin–orbit coupling a gap in r²SCAN is usually too narrow, so it needn't be nearer the real one than the gap without."], "caution": "The crystal's structure or ground state is in some doubt; see the notes after the results.", "values": {"has_imaginary_modes": false, "highest_frequency_cm-1": 281, "optical_frequencies_at_gamma_cm-1": [66, 66, 125, 147, 149, 158, 158, 159, 172, 172, 216, 216, 228, 228, 262], "highest_longitudinal_frequency_at_gamma_cm-1": 266, "frequencies_at_zone_boundary_cm-1": {"M": [24, 67, 74, 83, 99, 116, 133, 138, 145, 153, 162, 168, 179, 208, 230, 231, 232, 281], "A": [46, 46, 46, 46, 91, 91, 152, 152, 167, 167, 167, 167, 223, 223, 223, 223, 239, 239], "L": [58, 58, 64, 64, 108, 108, 140, 140, 156, 156, 158, 158, 196, 196, 228, 228, 256, 256]}, "dispersion_cm-1": {"(ζ, 0, 0)": {"ζ = 0": [0, 0, 0, 66, 66, 125, 147, 149, 158, 158, 159, 172, 193, 216, 216, 228, 262, 266], "ζ = 1/8*": [23, 24, 44, 70, 76, 124, 139, 146, 155, 155, 165, 172, 192, 216, 218, 229, 246, 268], "ζ = 1/4*": [36, 47, 76, 78, 86, 121, 130, 140, 149, 150, 168, 171, 189, 209, 223, 227, 229, 272], "ζ = 3/8*": [31, 64, 76, 81, 96, 119, 130, 138, 146, 148, 165, 169, 183, 205, 229, 230, 230, 278], "ζ = 1/2": [24, 67, 74, 83, 99, 116, 133, 138, 145, 153, 162, 168, 179, 208, 230, 231, 232, 281]}, "(ζ, ζ, 0)": {"ζ = 0": [0, 0, 0, 66, 66, 125, 147, 149, 158, 158, 159, 172, 193, 216, 216, 228, 262, 266], "ζ = 1/6": [51, 53, 77, 80, 84, 122, 125, 139, 148, 158, 162, 170, 186, 204, 225, 227, 234, 269], "ζ = 1/4*": [69, 69, 73, 81, 91, 115, 133, 141, 147, 153, 160, 165, 177, 208, 231, 232, 233, 259], "ζ = 1/3": [65, 81, 81, 85, 101, 101, 144, 144, 150, 150, 150, 159, 177, 213, 233, 233, 240, 240], "ζ = 1/2": [24, 67, 74, 83, 99, 116, 133, 138, 145, 153, 162, 168, 179, 208, 230, 231, 232, 281]}, "(0, 0, ζ)": {"ζ = 0": [0, 0, 0, 66, 66, 125, 147, 157, 158, 158, 172, 172, 211, 216, 216, 228, 228, 262], "ζ = 1/8*": [13, 13, 26, 64, 64, 123, 147, 157, 159, 159, 171, 171, 213, 217, 217, 228, 228, 261], "ζ = 1/4*": [25, 25, 50, 60, 60, 117, 148, 156, 161, 161, 170, 170, 218, 218, 220, 227, 227, 256], "ζ = 3/8*": [36, 36, 54, 54, 72, 106, 150, 154, 164, 164, 169, 169, 221, 221, 226, 226, 229, 249], "ζ = 1/2": [46, 46, 46, 46, 91, 91, 152, 152, 167, 167, 167, 167, 223, 223, 223, 223, 239, 239]}}, "density_of_states": {"bin_width_cm-1": 20, "percent_of_modes": [0, 1, 7, 13, 4, 7, 7, 16, 12, 6, 5, 15, 5, 3, 0]}, "mean_frequency_cm-1": 151, "mean_frequency_by_element_cm-1": {"Li": 205, "Zn": 133, "Sb": 115}, "debye_temperature_of_the_mean_frequency_K": 290, "widest_gap_cm-1": 0, "zero_point_energy_meV_per_atom": 28.1, "vibrational_free_energy_meV_per_atom": {"50 K": 27, "100 K": 23, "200 K": 2, "298 K": -31, "600 K": -174, "1000 K": -422}, "vibrational_entropy_J_per_K_mol_atoms": {"50 K": 4.4, "100 K": 13.1, "200 K": 27.0, "298 K": 36.2, "600 K": 53.2, "1000 K": 65.8}, "isochoric_heat_capacity_J_per_K_mol_atoms": {"50 K": 8.3, "100 K": 16.9, "200 K": 22.3, "298 K": 23.7, "600 K": 24.6, "1000 K": 24.8}, "isochoric_specific_heat_at_298_K_J_per_g_K": 0.366, "mean_on_site_force_constant_N_per_m": {"Li": 18, "Zn": 80, "Sb": 112}, "rms_displacement_along_one_axis_at_298_K_Å": {"Li": 0.194, "Zn": 0.115, "Sb": 0.096}, "rms_displacement_along_one_axis_at_0_K_Å": {"Li": 0.114, "Zn": 0.049, "Sb": 0.039}, "rms_displacement_by_axis_at_298_K_Å": {"Li": {"c": 0.222, "perpendicular to c": 0.178}, "Zn": {"c": 0.117, "perpendicular to c": 0.114}, "Sb": {"c": 0.094, "perpendicular to c": 0.097}}}, "structure": {"cell": {"a": 4.42, "c": 7.171}, "sites": [["Li", "2a", 0, 0, 0], ["Zn", "2b", "1/3", "2/3", 0.167], ["Sb", "2b", "1/3", "2/3", 0.7844]], "relaxed_in": "r²SCAN", "starting_structure": "a calculated one from the Materials Project"}, "ground_state": {"method": "r²SCAN", "program": "dft", "energy_above_hull_meV_per_atom": 0, "magnetic_order": "none"}, "notes_on_the_results": {"notes": ["The zone's boundary is listed only where a wave doubles the cell. The softest mode there has 56% of its kinetic energy on Sb and 38% on Zn, and moves the atoms mostly perpendicular to c. Li moves furthest.", "The spectrum has no gap wider than 6 cm⁻¹.", "The remaining notes are on the crystal's structure and ground state.", "Without spin–orbit coupling, a narrow gap in r²SCAN of a compound of Sb, Te, Hg or Tl can be too wide as well as too narrow."]}, "run_times": {"this_property": ["r²SCAN single point, 33 runs: from 8 s (6 atoms, 648 k-points) to 5.7 min (36 atoms, 108 k-points) on 4 vCPUs, summing to 72 min.", "r²SCAN single point, 5 runs: from 15 s (12 atoms, 324 k-points) to 72 s (36 atoms, 108 k-points) on 16 vCPUs, summing to 3.6 min.", "r²SCAN DFPT permittivity and Born charges with their ground state (6 atoms, 245 k-points, 1,764-point k-mesh for the density and further k-points of its own for the field's response): 3.4 min on 4 vCPUs (Intel Xeon 6975P-C).", "phonopy, phonon spectrum and thermal properties from given force constants (6 atoms): 2 s on 4 vCPUs (AMD EPYC).", "phonopy, phonon density of states from given force constants (6 atoms): 1 s on 4 vCPUs (Intel Xeon).", "phonopy, phonon dispersion from given force constants (6 atoms): 1 s on 4 vCPUs (AMD EPYC).", "Together these used 6.0 vCPU-hours."]}}